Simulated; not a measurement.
{"material": "RuAl(110) on WB(112) (α-MoB structure)", "family": "metal films on borides", "design": {"metal": "RuAl(110)", "substrate": "WB(112)"}, "interface": "RuAl(110) on WB(112) (α-MoB structure)", "metal_structure": "caesium chloride", "model": "A clean film on a clean face, at 0 K. It is strained to a common cell with at least six of its atoms to a layer, and never to a smaller one or a multiple of that, even where the two lattices match, so it usually meets the face at many different sites. The work of adhesion is the work to part them, or twice the metal's surface energy if that is less. The contact angle follows from it by the Young–Dupré equation.", "method": "r²SCAN+rVV10 with PAW at 450 eV, in the DFT code. The learned potential PET-MAD searched for the face's reconstruction and the film's placing, and DFT relaxed the lowest that it found, with the ceramic's lower half held and the film's outer layers rigid. There is no dipole correction. Each material's crystal and surface energy, and an insulator's band edges, were calculated once beforehand, and aren't among this design's timed runs.", "check_against_measurements": {"summary": "The work of adhesion was compared with published wetting, mostly read at second hand (Samsonov 1973, Passerone 2006 and 2007, and others). Nearly all is of liquid drops, whose works were divided by 0.78, the median ratio of the liquids' measured tensions to the calculated surface energies. On 18 pairs, changes were 1.21 J/m² off, against 1.36 for predicting none. All 18 were calculated to wet fully, though 13 were measured at over 90°, perhaps on oxidised faces. Each value is then twice the metal's surface energy, whatever the substrate. With one disputed pair, Cu on TiB₂, the method is no better than predicting no change. The height is unchecked. Those pairs are all on TiB₂, ZrB₂ and HfB₂, so the other borides are unchecked, as are films of Sb, Bi and compounds.", "properties": {"work of adhesion": {"bar": "missed, with an error in a change of 1.21 J/m² where at most 0.45 was allowed, and 55% of signs right where 80% were needed", "least_change_taken_as_resolved": "1.3 J/m²"}}}, "warnings": ["The film is perfectly ordered, and none of its elements is let gather at a face. Its contact angle is only formal."], "work_of_adhesion_J_per_m2": 4.66, "work_to_part_J_per_m2": 4.66, "work_to_part_before_sides_relax_J_per_m2": 5.52, "work_to_part_by_PET_MAD_J_per_m2": 4.2, "given_back_as_sides_relax_J_per_m2": {"film": 0.45, "ceramic": 0.41}, "contact_angle_degrees": 43, "metal_surface_energy_J_per_m2": 2.7, "ceramic_surface_energy_mean_of_both_faces_J_per_m2": 2.81, "first_layer_above_highest_ceramic_atom_angstrom": 1.73, "first_layer_to_nearest_ceramic_atom": {"Al–B": {"least_angstrom": 2.29, "mean_angstrom": 2.47, "film_atoms": 3, "film_atoms_near_the_least": 2, "near_means_within_angstrom": 0.35}, "Al–W": {"least_angstrom": 2.62, "mean_angstrom": 2.77, "film_atoms": 3, "film_atoms_near_the_least": 3, "near_means_within_angstrom": 0.35}, "Ru–B": {"least_angstrom": 2.13, "mean_angstrom": 2.24, "film_atoms": 3, "film_atoms_near_the_least": 3, "near_means_within_angstrom": 0.35}, "Ru–W": {"least_angstrom": 2.48, "mean_angstrom": 2.65, "film_atoms": 3, "film_atoms_near_the_least": 3, "near_means_within_angstrom": 0.35}}, "in_the_top_angstrom_of_a_cell_of_the_bare_face": "4 B and 4 W", "area_angstrom2": 38.5, "film_principal_strains": [0.0492, -0.0238], "angle_as_laid_between_film_shortest_in_plane_bond_and_face_shortest_repeat_degrees": 33.3, "k_mesh": [6, 3, 1], "crystals": ["WB is indexed in I41/amd, with a = 3.124 Å, c = 16.869 Å, as DFT relaxed it. It started from the Crystallography Open Database's entry 9008954, which PET-MAD relaxed first.", "RuAl is indexed in Pm-3m, with a = 2.977 Å, as DFT relaxed it. It started from the Crystallography Open Database's entry 1527371, which PET-MAD relaxed first."], "structure_relaxed_by_PET_MAD": {"cell_angstrom": [[4.417, 0.0, 0.0], [0.0, 8.719, 0.0], [0.0, 0.0, 26.398]], "elements": ["B", "B", "W", "W", "W", "W", "B", "B", "B", "B", "W", "W", "W", "W", "B", "B", "B", "B", "W", "W", "W", "W", "B", "B", "B", "B", "W", "W", "W", "W", "B", "B", "Al", "Al", "Al", "Ru", "Ru", "Ru", "Al", "Al", "Al", "Ru", "Ru", "Ru", "Al", "Al", "Al", "Ru", "Ru", "Ru", "Al", "Al", "Al", "Ru", "Ru", "Ru"], "positions_angstrom": [[3.302, 6.413, 5.5], [0.013, 2.053, 5.5], [2.204, 2.634, 5.838], [1.11, 6.994, 5.838], [3.298, 0.02, 6.148], [0.016, 4.379, 6.148], [2.252, 5.002, 5.744], [1.062, 0.642, 5.743], [1.091, 5.796, 7.663], [2.222, 1.437, 7.663], [0.025, 2.096, 7.854], [3.288, 6.456, 7.854], [1.104, 8.185, 8.246], [2.209, 3.826, 8.246], [0.0, 4.491, 8.42], [3.313, 0.132, 8.42], [3.292, 5.239, 9.815], [0.013, 0.892, 9.801], [2.228, 1.57, 9.967], [1.08, 5.918, 9.944], [3.306, 7.644, 10.39], [0.018, 3.292, 10.419], [2.205, 3.963, 10.598], [1.111, 8.345, 10.553], [1.063, 4.698, 12.006], [2.228, 0.326, 12.008], [0.016, 0.99, 12.107], [3.247, 5.402, 12.099], [1.107, 7.092, 12.39], [2.237, 2.705, 12.466], [-0.004, 3.451, 12.816], [3.292, 7.761, 12.756], [6.994, 9.533, 14.577], [7.269, 12.491, 14.764], [7.151, 15.363, 14.671], [4.754, 8.113, 14.546], [4.774, 10.944, 14.514], [5.195, 13.795, 14.225], [4.867, 9.549, 16.729], [4.93, 12.45, 16.675], [4.906, 15.343, 16.662], [7.048, 8.099, 16.686], [7.084, 10.985, 16.716], [7.146, 13.915, 16.695], [7.103, 9.545, 18.792], [7.103, 12.452, 18.792], [7.103, 15.358, 18.792], [4.895, 8.092, 18.792], [4.895, 10.998, 18.792], [4.895, 13.905, 18.792], [4.895, 9.545, 20.897], [4.895, 12.452, 20.897], [4.895, 15.358, 20.897], [7.103, 8.092, 20.898], [7.103, 10.998, 20.898], [7.103, 13.905, 20.898]]}, "structure_relaxed_by_DFT": {"cell_angstrom": [[4.417, 0.0, 0.0], [0.0, 8.719, 0.0], [0.0, 0.0, 26.398]], "elements": ["B", "B", "W", "W", "W", "W", "B", "B", "B", "B", "W", "W", "W", "W", "B", "B", "B", "B", "W", "W", "W", "W", "B", "B", "B", "B", "W", "W", "W", "W", "B", "B", "Al", "Al", "Al", "Ru", "Ru", "Ru", "Al", "Al", "Al", "Ru", "Ru", "Ru", "Al", "Al", "Al", "Ru", "Ru", "Ru", "Al", "Al", "Al", "Ru", "Ru", "Ru"], "positions_angstrom": [[3.302, 6.413, 5.5], [0.013, 2.053, 5.5], [2.204, 2.634, 5.838], [1.11, 6.994, 5.838], [3.298, 0.02, 6.148], [0.016, 4.379, 6.148], [2.252, 5.002, 5.744], [1.062, 0.642, 5.743], [1.091, 5.796, 7.663], [2.222, 1.437, 7.663], [0.025, 2.096, 7.854], [3.288, 6.456, 7.854], [1.104, 8.185, 8.246], [2.209, 3.826, 8.246], [0.0, 4.491, 8.42], [3.313, 0.132, 8.42], [3.302, 5.24, 9.808], [0.011, 0.888, 9.785], [2.223, 1.56, 9.957], [1.085, 5.917, 9.945], [3.316, 7.632, 10.388], [0.006, 3.283, 10.412], [2.202, 3.952, 10.577], [1.115, 8.33, 10.53], [1.082, 4.692, 12.005], [2.225, 0.331, 12.002], [-0.001, 0.986, 12.059], [3.265, 5.394, 12.082], [1.107, 7.094, 12.407], [2.237, 2.707, 12.452], [-0.012, 3.446, 12.809], [3.3, 7.755, 12.749], [7.013, 9.544, 14.568], [7.306, 12.513, 14.745], [7.166, 15.351, 14.665], [4.761, 8.116, 14.532], [4.813, 10.926, 14.488], [5.193, 13.811, 14.225], [4.845, 9.563, 16.72], [4.912, 12.45, 16.656], [4.887, 15.342, 16.652], [7.026, 8.104, 16.657], [7.072, 10.991, 16.676], [7.11, 13.922, 16.685], [7.081, 9.554, 18.757], [7.081, 12.46, 18.757], [7.081, 15.366, 18.757], [4.872, 8.101, 18.757], [4.872, 11.007, 18.757], [4.872, 13.913, 18.757], [4.872, 9.554, 20.862], [4.872, 12.46, 20.862], [4.872, 15.366, 20.862], [7.081, 8.101, 20.862], [7.081, 11.007, 20.862], [7.081, 13.913, 20.862]]}, "run_times": ["search of a film's placings with PET-MAD (56 atoms): 43 s on 16 vCPUs (Intel Xeon).", "r²SCAN+rVV10 relaxation of a slab, 5 runs (24 to 56 atoms): 27 to 114 s each on 16 vCPUs (AMD EPYC, Intel Xeon)."]}